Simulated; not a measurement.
{"material": "amorphous SiO₂/largely crystalline HfO₂ with an oxide layer of 75% Sr and 25% Y", "family": "dipole layers between amorphous silica and largely crystalline hafnia", "design": {"dopant": "Y", "codopant": "Sr", "share": 75}, "added_cations_1e14_per_cm2": {"Sr": 5.44, "Y": 1.81}, "method": "Learned potentials made this structure. NEP89 quenched the two films, and PET-MAD relaxed them, and then, with every mass set to 25 u, melted the middle of the stack at 5000 K, held it at 3200 K for 4.5 ps, cooled it to 1400 K in 9 ps and then to 100 K, and relaxed it. r²SCAN at 500 eV (PAW, Γ point, dipole correction) then relaxed it for up to 12 steps, towards 0.12 eV/Å. Atoms tagged 0 stayed where the potentials put them, and those tagged 2 moved as one body. The undoped stacks' and crystalline oxides' values were calculated beforehand in the DFT code, with the same PAW files. A threshold shift is the vacuum step of a blank, which is the same stack with a layer of HfO₂, less this stack's.", "check_against_measurements": "This method missed its check: for six elements, differences between mean shifts were 0.32 V off, where 0.25 was allowed and predicting no change gives 0.44. That supports a large change's direction, and not its size. The other quantities are unchecked. Measured with Sr alone, in other stacks: the most negative of five caps of unknown dose (Kirsch et al., Applied Physics Letters, 2008), whose shifts were 0.25 to 0.6 V in size (Sivasubramani et al., VLSI Symposium 2007). Measured with Y alone, in other stacks: −0.14 V for 0.1 nm of its oxide, and −0.22 V for 0.7 nm (Zheng et al., IEEE Transactions on Electron Devices, 2022).", "limits": "There is no silicon channel, gate metal or fixed charge, and the layer was put at the interface by hand. The potentials have no explicit long-range electrostatics. PET-MAD's energies favour large dipoles more than r²SCAN's do, so it probably exaggerates differences between layers. The slab's free faces can set its gap. The melt's height is fixed by an assumed volume for each oxide, which the added thickness mostly repeats.", "note": "This is one small glass. Its step scatters from glass to glass by 0.6 to 1.2 V, depending on the layer, so only the mean of many is a prediction. A state's shares are as the DFT code divides it among the atoms, and another division would give other shares.", "zero_of_the_shifts": "The blank only adds HfO₂ to HfO₂, which should shift nothing, yet its vacuum step lies 0.26 ± 0.05 V from that of the stack with no layer, for an unknown cause. So the zero of these shifts is unsure by about that much, and those from the blank were mostly more negative than the measured ones.", "threshold_shift_of_all_cells_V": {"mean": -1.021, "standard_error": 0.069, "cells": 126, "mean_from_the_stack_with_no_layer": -0.76}, "r2SCAN": {"vacuum_step_hafnia_less_silica_eV": 0.561, "slab_gap_eV": 3.513, "highest_filled_state_shares": {"Si": 0.0, "O": 0.96, "Hf": 0.04, "Y": 0.0, "Sr": 0.0}, "lowest_empty_state_shares": {"Si": 0.24, "O": 0.67, "Hf": 0.0, "Y": 0.02, "Sr": 0.06}, "threshold_shift_V": -2.356, "largest_force_left_eV_per_angstrom": 0.193, "dopants": {"Sr": {"effective_coordination_number": 5.74, "oxygen_bond_angstrom": 2.533, "share_of_its_oxygens_on_Si": 0.57, "share_of_its_oxygens_on_Hf": 0.6}, "Y": {"effective_coordination_number": 5.21, "oxygen_bond_angstrom": 2.269, "share_of_its_oxygens_on_Si": 0.91, "share_of_its_oxygens_on_Hf": 0.18}}, "Si_O_Si_bridges": 39, "oxygens_on_one_Si": 18, "O_O_bonds": 0}, "structure_from_the_learned_potentials": {"cell_angstrom": [10.5, 10.5, 29.0], "elements": "Si O O Si O O Si O O O O O O O O O O O Si Si O Si O O O O Si Si O O Si O O Si Si O Si O Si Si O O O O Si Si O O O O O O O Si Si O O O Si Si Si O O Si O O O Si O O O Si O O O O Hf O O O O Hf O O O O Hf O O O O O O Hf O Hf O O Hf O O O O Hf Hf Hf Hf Hf O Hf Hf Hf Hf O Hf Hf Hf O Hf O O O O Hf O Hf O O O O O O O O O O Hf O O Hf O Hf O O O Y O Sr Y O Sr O O O O O O Sr Sr Sr Sr", "tags": "00100110100011011001000010011011101100100111100001101101110010010111010111121121111211222212122221221222112121112122112211122111221212221122211211111111111111111", "positions_angstrom": [[9.808, 4.388, 6.199], [6.827, 3.411, 7.993], [8.514, 4.312, 13.561], [0.954, 9.727, 6.646], [6.502, 7.398, 5.65], [4.741, 6.807, 10.192], [2.935, 4.462, 9.352], [2.878, 5.903, 8.555], [8.638, 7.362, 9.953], [0.759, 0.532, 5.66], [5.803, 4.938, 6.202], [9.678, 7.114, 7.654], [9.337, 4.022, 16.188], [4.707, 9.256, 11.038], [9.866, 4.404, 7.814], [3.047, 8.429, 9.159], [10.2, 0.625, 12.083], [4.779, 7.23, 7.487], [6.358, 0.833, 6.634], [8.232, 8.695, 13.273], [8.28, 4.0, 5.804], [10.03, 7.358, 6.091], [0.396, 3.266, 5.706], [7.738, 0.859, 7.533], [6.404, 3.954, 10.709], [0.888, 8.255, 5.965], [6.811, 3.658, 6.396], [1.656, 5.229, 11.707], [7.041, 8.608, 14.427], [4.859, 0.7, 7.35], [10.495, 4.477, 9.366], [4.161, 7.67, 12.917], [2.397, 7.819, 15.009], [3.263, 0.778, 7.785], [5.821, 3.276, 9.265], [3.037, 4.758, 10.952], [3.914, 7.117, 8.83], [10.159, 9.804, 7.668], [6.465, 2.362, 11.403], [6.037, 6.415, 6.845], [4.265, 3.652, 8.812], [8.054, 1.903, 11.571], [5.925, 1.78, 9.926], [9.306, 4.178, 10.363], [2.641, 8.266, 16.637], [0.844, 1.93, 6.511], [7.196, 6.24, 8.004], [6.655, 10.052, 5.653], [10.175, 5.834, 5.524], [1.996, 9.493, 11.183], [1.476, 3.747, 9.121], [2.39, 1.992, 7.074], [1.969, 6.418, 12.806], [3.277, 9.652, 10.271], [7.415, 8.677, 6.047], [9.14, 7.465, 12.748], [0.707, 5.815, 10.408], [3.293, 0.556, 9.41], [9.21, 0.554, 8.18], [8.287, 7.394, 8.422], [8.782, 0.451, 11.362], [6.299, 2.237, 5.79], [8.869, 8.301, 5.403], [5.096, 7.673, 11.54], [10.222, 1.77, 7.711], [3.904, 5.683, 14.747], [5.653, 1.982, 12.667], [3.167, 6.795, 13.907], [7.6, 8.695, 7.69], [9.056, 0.201, 9.751], [2.43, 9.941, 7.314], [8.222, 3.652, 15.005], [4.739, 4.861, 18.108], [6.873, 3.097, 19.598], [5.99, 7.897, 18.865], [6.318, 9.151, 23.586], [5.865, 2.138, 16.414], [2.916, 7.994, 19.572], [2.82, 9.153, 23.588], [1.21, 8.273, 17.502], [9.824, 0.305, 19.622], [8.011, 10.073, 15.804], [9.794, 5.429, 20.008], [4.564, 6.748, 21.583], [3.71, 7.173, 17.219], [1.364, 1.416, 17.491], [4.563, 2.75, 23.16], [9.816, 6.712, 23.544], [1.066, 9.472, 21.774], [2.816, 3.898, 23.597], [7.907, 1.386, 17.314], [6.314, 1.457, 23.53], [2.552, 0.261, 19.956], [2.817, 0.088, 22.054], [1.059, 1.502, 21.574], [6.318, 0.088, 22.057], [4.562, 1.497, 21.574], [8.263, 8.889, 17.405], [9.818, 0.092, 22.06], [9.818, 9.155, 23.592], [2.77, 5.518, 19.985], [4.567, 9.47, 21.768], [8.067, 1.501, 21.578], [4.568, 8.004, 23.164], [1.434, 1.763, 19.491], [10.02, 1.99, 16.625], [1.064, 2.75, 23.164], [9.626, 4.791, 18.174], [6.311, 3.899, 23.587], [10.06, 9.384, 18.164], [7.714, 7.059, 19.445], [1.253, 6.876, 19.465], [8.069, 8.004, 23.165], [0.888, 5.587, 17.859], [6.315, 5.338, 22.063], [2.815, 5.339, 22.07], [4.42, 6.641, 19.333], [3.179, 9.798, 16.663], [1.067, 8.006, 23.169], [9.814, 1.459, 23.535], [6.749, 3.854, 15.659], [6.58, 0.154, 19.942], [3.967, 2.409, 15.776], [9.816, 5.342, 22.071], [8.07, 6.75, 21.582], [2.52, 1.08, 15.719], [8.008, 5.958, 17.851], [5.078, 1.877, 18.176], [8.067, 4.224, 21.777], [8.07, 9.473, 21.772], [6.24, 5.651, 20.044], [2.817, 6.711, 23.54], [9.794, 7.868, 19.423], [2.812, 1.457, 23.525], [1.066, 4.225, 21.782], [6.32, 6.708, 23.535], [7.888, 1.468, 19.414], [9.984, 0.005, 16.431], [4.562, 4.221, 21.772], [8.065, 2.752, 23.164], [9.814, 3.901, 23.596], [4.887, 3.413, 19.481], [9.949, 2.817, 18.587], [1.062, 6.753, 21.586], [6.543, 7.217, 11.974], [10.148, 2.561, 13.113], [0.948, 4.031, 12.436], [5.997, 6.317, 16.191], [8.21, 5.793, 11.616], [8.644, 2.046, 14.853], [0.442, 8.218, 9.84], [9.221, 9.618, 14.227], [0.879, 2.234, 15.087], [2.72, 0.199, 14.047], [6.139, 0.392, 15.596], [2.896, 2.995, 19.395], [7.864, 9.763, 12.011], [0.972, 9.272, 13.344], [4.516, 9.99, 18.886], [5.046, 10.341, 13.445], [2.801, 4.58, 16.664]]}, "structure_after_r2SCAN": {"cell_angstrom": [10.5, 10.5, 29.0], "elements": "Si O O Si O O Si O O O O O O O O O O O Si Si O Si O O O O Si Si O O Si O O Si Si O Si O Si Si O O O O Si Si O O O O O O O Si Si O O O Si Si Si O O Si O O O Si O O O Si O O O O Hf O O O O Hf O O O O Hf O O O O O O Hf O Hf O O Hf O O O O Hf Hf Hf Hf Hf O Hf Hf Hf Hf O Hf Hf Hf O Hf O O O O Hf O Hf O O O O O O O O O O Hf O O Hf O Hf O O O Y O Sr Y O Sr O O O O O O Sr Sr Sr Sr", "tags": "00100110100011011001000010011011101100100111100001101101110010010111010111121121111211222212122221221222112121112122112211122111221212221122211211111111111111111", "positions_angstrom": [[9.808, 4.388, 6.199], [6.827, 3.411, 7.993], [8.386, 4.536, 13.155], [0.954, 9.727, 6.646], [6.502, 7.398, 5.65], [4.832, 6.868, 10.149], [2.936, 4.453, 9.324], [2.878, 5.903, 8.555], [8.642, 7.398, 9.935], [0.759, 0.532, 5.66], [5.803, 4.938, 6.202], [9.678, 7.114, 7.654], [9.182, 4.378, 15.766], [4.741, 9.391, 10.879], [9.866, 4.404, 7.814], [3.022, 8.415, 9.172], [10.069, 0.675, 11.995], [4.779, 7.23, 7.487], [6.358, 0.833, 6.634], [7.916, 8.611, 13.076], [8.28, 4.0, 5.804], [10.03, 7.358, 6.091], [0.396, 3.266, 5.706], [7.738, 0.859, 7.533], [6.386, 3.983, 10.67], [0.888, 8.255, 5.965], [6.811, 3.658, 6.396], [1.619, 5.34, 11.606], [6.784, 8.583, 14.317], [4.859, 0.7, 7.35], [10.536, 4.377, 9.341], [4.164, 7.866, 12.726], [2.365, 8.087, 14.634], [3.263, 0.778, 7.785], [5.808, 3.278, 9.256], [3.0, 4.791, 10.907], [3.914, 7.117, 8.83], [10.159, 9.804, 7.668], [6.37, 2.398, 11.41], [6.037, 6.415, 6.845], [4.265, 3.652, 8.812], [7.931, 1.902, 11.512], [5.829, 1.801, 9.94], [9.479, 3.88, 10.412], [2.685, 8.596, 16.225], [0.844, 1.93, 6.511], [7.196, 6.24, 8.004], [6.655, 10.052, 5.653], [10.175, 5.834, 5.524], [1.988, 9.553, 11.175], [1.519, 3.69, 9.054], [2.39, 1.992, 7.074], [1.911, 6.72, 12.435], [3.241, 9.694, 10.235], [7.415, 8.677, 6.047], [9.004, 7.459, 12.653], [0.636, 5.762, 10.252], [3.245, 0.602, 9.394], [9.21, 0.554, 8.18], [8.287, 7.394, 8.422], [8.646, 0.443, 11.31], [6.299, 2.237, 5.79], [8.869, 8.301, 5.403], [5.139, 7.854, 11.425], [10.222, 1.77, 7.711], [3.766, 5.813, 14.35], [5.556, 2.09, 12.695], [3.081, 7.0, 13.604], [7.6, 8.695, 7.69], [9.0, 0.191, 9.717], [2.43, 9.941, 7.314], [8.097, 3.948, 14.623], [4.798, 5.23, 17.766], [6.766, 3.607, 19.17], [5.974, 8.354, 18.111], [6.374, 9.754, 23.068], [5.742, 2.417, 15.907], [2.994, 8.482, 19.034], [2.876, 9.756, 23.069], [1.248, 8.739, 17.013], [9.841, 0.89, 19.235], [7.846, 10.195, 15.597], [9.866, 5.969, 19.469], [4.621, 7.351, 21.065], [3.682, 7.436, 16.758], [1.075, 1.291, 17.168], [4.619, 3.353, 22.641], [9.872, 7.315, 23.026], [1.123, 10.075, 21.256], [2.873, 4.502, 23.079], [7.83, 1.784, 16.894], [6.37, 2.06, 23.012], [2.648, 0.852, 19.462], [2.873, 0.69, 21.536], [1.115, 2.105, 21.056], [6.375, 0.691, 21.539], [4.619, 2.1, 21.056], [8.314, 9.322, 17.328], [9.874, 0.695, 21.542], [9.874, 9.758, 23.074], [2.814, 5.988, 19.469], [4.624, 10.073, 21.25], [8.123, 2.104, 21.06], [4.624, 8.607, 22.646], [1.358, 2.211, 18.992], [9.836, 2.318, 16.208], [1.12, 3.353, 22.646], [9.662, 5.295, 17.661], [6.368, 4.502, 23.069], [10.24, 9.98, 17.765], [7.801, 7.711, 18.85], [1.311, 7.378, 18.942], [8.126, 8.607, 22.647], [0.881, 6.1, 17.292], [6.371, 5.942, 21.545], [2.871, 5.942, 21.552], [4.515, 7.081, 18.854], [3.303, 10.096, 16.141], [1.123, 8.609, 22.651], [9.871, 2.062, 23.017], [6.606, 4.159, 15.202], [6.592, 0.68, 19.449], [3.843, 2.623, 15.344], [9.873, 5.945, 21.552], [8.126, 7.353, 21.064], [2.327, 1.385, 15.397], [8.107, 6.518, 17.317], [5.058, 2.256, 17.705], [8.124, 4.827, 21.259], [8.127, 10.076, 21.254], [6.381, 6.358, 19.537], [2.873, 7.314, 23.022], [10.006, 8.474, 19.024], [2.869, 2.06, 23.007], [1.122, 4.828, 21.264], [6.376, 7.311, 23.017], [7.864, 2.023, 18.965], [9.771, 0.31, 15.905], [4.618, 4.824, 21.254], [8.121, 3.356, 22.646], [9.87, 4.504, 23.078], [4.767, 3.711, 19.047], [9.998, 3.291, 18.06], [1.119, 7.356, 21.068], [6.596, 7.471, 11.933], [9.995, 2.782, 12.691], [0.958, 4.263, 12.51], [5.978, 6.62, 15.836], [8.124, 5.848, 11.477], [8.528, 2.364, 14.437], [0.444, 8.219, 9.927], [8.9, 9.599, 13.995], [0.763, 2.592, 14.821], [2.383, 0.497, 13.738], [6.037, 0.574, 15.336], [2.738, 3.463, 18.497], [7.677, 9.756, 11.827], [0.681, 9.411, 13.314], [4.551, 10.391, 18.408], [4.709, 10.44, 13.431], [2.776, 4.909, 16.381]]}, "run_times": ["melt and quench of 2 cells with the learned potential PET-MAD, 64 runs (161 atoms): 2,506 to 7,075 s each on 4 vCPUs (AMD EPYC, Intel Xeon).", "r²SCAN relaxation, 128 runs (161 atoms): 135 to 1,122 s each on 16 vCPUs (AMD EPYC, Intel Xeon).", "HSE06 single point, 4 runs (161 atoms): 545 to 1,214 s each on 16 vCPUs (AMD EPYC, Intel Xeon)."]}